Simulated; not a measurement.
{"formula": "NaI", "space_group": "Fm-3m", "property": "sound speeds, the Debye temperature, and rough estimates of the thermal conductivity", "method": {"name": "Christoffel's equation for sound, starting from the crystal as relaxed in r²SCAN", "program": "VASP 6.6.1", "run_in": "r²SCAN", "by_quantity": ["Debye temperature, longitudinal speed of sound, transverse speed of sound: r²SCAN, from the elastic constants"], "in_general": "The elastic constants, from strained cells in the ground state's own method, give the speeds and the Debye temperature. Cahill's model gives the conductivity of a glass, and Slack's formula a rough one for the crystal, with no scattering calculated and the anharmonicity guessed from Poisson's ratio. In our test on 51 measured crystals, with r²SCAN's elastic constants, Slack's was typically off by a factor of 2.6, either way. The ground state's own program gives the stresses. Our own scripts fit the elastic constants to them, and apply the published formulas."}, "structure": {"cell": {"a": 6.458}, "sites": [["Na", "4a", 0, 0, 0], ["I", "4b", 0.5, 0.5, 0.5]], "relaxed_in": "r²SCAN", "starting_structure": "a measured one from the Crystallography Open Database"}, "values": {"longitudinal_sound_speed_of_a_polycrystal_in_km/s": 2.87, "shear_sound_speed_of_a_polycrystal_in_km/s": 1.66, "Debye_mean_of_the_sound_speeds_in_km/s": 1.83, "highest_sound_speed_in_any_direction_in_km/s": 3.08, "lowest_sound_speed_in_any_direction_in_km/s": 1.5, "acoustic_impedance_of_a_polycrystal_in_MRayl": 10.6, "Debye_temperature_from_the_elastic_constants_in_K": 169, "least_lattice_thermal_conductivity_at_300_K_by_Cahill's_model_in_W/(m_K)": 0.32, "lattice_thermal_conductivity_at_300_K_by_Slack's_formula_in_W/(m_K)": 3.4}, "notes_on_the_results": {"notes": ["Sound, from the elastic constants by VASP's r²SCAN: in a polycrystal 2.87 km/s lengthwise and 1.66 in shear, from a bulk modulus of 17.0 GPa, a shear modulus of 10.1 GPa and a density of 3.70 g/cm³. Its acoustic impedance is 10.6 MRayl.", "The three waves' speeds in km/s are 3.08, 1.50 and 1.50 along a. Over all directions they range from 1.50 to 3.08.", "Debye temperature: 169 K, from a mean speed of 1.83 km/s, which is over the single crystal's directions and weights the slowest waves most.", "Cahill's model gives 0.32 W/(m K) at 300 K for the conductivity that its lattice would have as a glass, which is roughly the least that it could have.", "Slack's formula gives 3.4 W/(m K) at 300 K, for 2 atoms in the primitive cell and a Grüneisen parameter of 1.50, which is only guessed from Poisson's ratio, 0.25. No scattering of phonons was calculated."]}, "run_times": {"this_calculation": ["The learned potential PET-OMat, finite-difference Hessian to precondition DFT's relaxation, 2 runs (2 atoms): 1 s each on 4 vCPUs (AMD EPYC).", "VASP, r²SCAN relaxation in a fixed cell for the elastic constants, 2 runs (2 atoms, 7×7×7 k-mesh, 1 step): 52 to 53 s each on 4 vCPUs (AMD EPYC).", "Together these used 7.1 vCPU-minutes."]}}